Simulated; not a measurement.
{"formula": "Na2RhP2", "space_group": "P4/mbm", "property": "electric field gradients and quadrupole couplings", "method": {"name": "r²SCAN", "program": "dft", "known_error": "In our tests on 74 crystals, 83 quadrupole couplings of various elements lay typically 10% from the measured ones, and within 25% four times in five, though small ones can be far off."}, "notes": ["The gradients are for atoms at rest. Vzz is the tensor's principal value of largest size. A coupling is the size of eQVzz/h, for the isotope's tabulated quadrupole moment Q (Stone, IAEA, INDC(NDS)-0833, 2021)."], "caution": "Some of these results are doubtful; see the notes after them.", "structure": {"cell": {"a": 5.994, "c": 4.741}, "sites": [["Na", "4g", 0.1812, 0.6812, 0], ["Rh", "2b", 0, 0, 0.5], ["P", "4h", 0.3693, 0.8693, 0.5]], "relaxed_in": "r²SCAN", "starting_structure": "a calculated one from the Open Quantum Materials Database"}, "values": {"sites": {"Na": {"Vzz_1e21_V_per_m2": -1.15, "asymmetry": 0.79, "Vzz_axis": "along c", "isotope": "23Na", "quadrupole_coupling_size_MHz": 2.89, "highest_NQR_line_MHz": 1.59}, "Rh": {"Vzz_1e21_V_per_m2": 5.32, "asymmetry": 0.0}, "P": {"Vzz_1e21_V_per_m2": 5.15, "asymmetry": 0.95}}}, "ground_state": {"method": "r²SCAN", "program": "dft", "energy_above_hull_meV_per_atom": 0, "magnetic_order": "none"}, "notes_on_the_results": {"notes": ["At Rh and P, a coarser mesh of k-points may change the gradient by up to a quarter, or by 0.04 × 10²¹ V/m² where it is small.", "Where the asymmetry is near 1, Vzz's sign and axis say little."]}, "run_times": {"this_property": ["r²SCAN single point with electric field gradients (10 atoms, 2,304 k-points): 20 s on 16 vCPUs (Intel Xeon).", "r²SCAN single point with electric field gradients (10 atoms, 1,134 k-points): 29 s on 4 vCPUs (Intel Xeon).", "Together these used 7.3 vCPU-minutes."]}}